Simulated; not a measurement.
{"formula": "Ti8FeCu3", "space_group": "P4/mmm", "property": "Bader charges", "method": {"name": "r²SCAN, with Bader's analysis of the density", "program": "our DFT code", "known_error": "In our tests on over 100 crystals, our DFT code's and VASP's mean charges of an element differed by 0.01 e in the median, and by about 0.3 e at most, in perchlorates, where our DFT code's match a calculation with all the electrons."}, "notes": ["Sites are numbered by element in the order of the structure's list, and are given only where an element's atoms differ by 0.05 e or more.", "A Bader charge is not an oxidation state: in a salt it's usually smaller, and in an alloy it also counts how the atoms share the space.", "Our own script averages the atoms' charges, and gives any maximum of the density on a bond between two like atoms of a non-metal or metalloid to those atoms.", "Electrons between the atoms, as in an electride, count as an atom's unless the density has a maximum there.", "The remaining notes are on the crystal's structure and ground state.", "r²SCAN puts the magnetic metals Cr, Fe and Co too low in energy beside many of their compounds, so one that has been made can seem unstable, most of all where that element is among its competing phases."], "values": {"mean_charges_e": {"Ti": 0.7, "Fe": -1.52, "Cu": -1.17}, "charges_of_unlike_sites_e": {"Ti1": 0.44, "Ti2": 0.74, "Ti3": 0.89, "Ti4": 0.74}, "mean_basin_volumes_Å3": {"Ti": 13.1, "Fe": 17.4, "Cu": 18.1}, "electrons_outside_the_atoms_per_formula_unit": 0.59}, "structure": {"cell": {"a": 2.937, "c": 20.765}, "sites": [["Ti", "2g", 0, 0, 0.1618], ["Ti", "2g", 0, 0, 0.3271], ["Ti", "2h", 0.5, 0.5, 0.0709], ["Ti", "2h", 0.5, 0.5, 0.4177], ["Fe", "1a", 0, 0, 0], ["Cu", "1b", 0, 0, 0.5], ["Cu", "2h", 0.5, 0.5, 0.2446]], "relaxed_in": "r²SCAN", "starting_structure": "a calculated one, made by putting other elements into a structure from the Materials Project or the Crystallography Open Database and relaxing it with the learned potential PET-OMat"}, "ground_state": {"method": "r²SCAN", "program": "our DFT code", "energy_above_hull_meV_per_atom": 18, "magnetic_order": "none"}, "notes_on_the_results": {"notes": ["The density has maxima away from the nuclei, whose 0.59 electrons per formula unit belong to no atom."]}, "run_times": {"this_property": ["Our DFT code, r²SCAN single point with Bader charges (12 atoms, 576 k-points): 63 s on 4 vCPUs (AMD EPYC)."]}}